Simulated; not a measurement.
{"property": "formation energy and charge levels of a defect in a 2D semiconductor or insulator", "host": "monolayer WSe₂ (2H)", "formula": "WSe2", "defect": "Pd on a site of W beside a vacancy on a site of Se", "symbol": "Pd_W–v_Se", "series": ["Atoms on a site of W, beside a vacancy on a site of Se, in monolayer WSe₂, with what is put in changing", "Monolayers with Pd on the site of a cation beside a vacancy on the site of an anion, with the host changing"], "method": "Plane-wave PAW DFT in our DFT code, on a free-standing monolayer that repeats only in its plane, with no symmetry and no vibrations. r²SCAN+rVV10 made 80 rough relaxations in a cell of 48 sites at one k-point, from different sites, remade bonds, random moves and net spins, and from the lowest neutral shapes among 120 relaxations in a learned potential. The search had no starts from the learned potential PET-MAD. In 3,051 other cases its starts gave a neutral form over 0.1 eV (4% of a typical gap) below the other first starts' in 1.0%, and such a form of another defect in 2.4%. That test covered only neutral states. r²SCAN+rVV10 relaxed the lowest few at each charge in the main cell of 108 sites at Γ, and HSE06, which has no dispersion here, relaxed the lowest few of those, and each charge's shape at the next. r²SCAN+rVV10 also tried HSE06's lowest. rev-vdW-DF2 relaxed only r²SCAN+rVV10's lowest, or failing that HSE06's. Each of these three functionals has its own lattice, which is held. Forces were brought under 0.025 eV/Å. The charges from −2 to +2 were tried. The screened hybrid is a single point on HSE06's structure. It is r²SCAN with a share of exact exchange that follows the sheet's calculated screening, from 6% at short range to 100% at long range. Spin–orbit coupling is only in the values that name it, which are single points with any moment along the normal. Each listed charge's lowest state in the main cell was tested by our DFT code's search for lower electronic states. A charged cell is corrected to a lone defect by our own form of the dielectric-slab correction (after Komsa and others, Phys. Rev. X 4, 031044), with r²SCAN+rVV10's static polarisabilities and the far atoms' potentials.", "lab_check_and_known_error": "This kind missed its lab check for levels, sites and ionisation energies, and passed it for the type of doping. The levels were measured by tunnelling in Mo and W dichalcogenides on substrates, while these sheets are free, and are themselves uncertain by 0.1 to 0.35 eV. With spin–orbit shifts added, HSE06's one-electron levels missed 21 measured depths by 0.30 eV on average (14% of the gap, against a mark of 10%), mostly by being shallower, and ordered 87% of clearly different pairs rightly. Its charge transition levels missed 12 by 0.29 eV (15%), the screened hybrid's by 0.27 (14%), and both ordered only 55% rightly. HSE06 had the measured type of doping in 24 of 26 cases, and the site, shape or spin in 10 of 14, some of them measured on thicker crystals, and two hosts' ionisation energies missed by 3% on average. Before doubtful measurements were set aside those were 25 of 29, 10 of 15 and, for three hosts, 6%. No formation energy was checked against a measurement. In r²SCAN+rVV10, and mostly in Mo and W dichalcogenides, a cell about twice as large moved formation energies and levels by 0.02 eV on average (under 1% of the mean energy or gap), though a shallow carrier's can move by 0.2. In that functional VASP repeated 49 formation energies to 0.02 eV on average (0.7% of their mean size), and 99 levels to under 0.01 eV (0.3% of the gap). In 59 cases from across this kind, a search with three times the starts found an HSE06 state that was over 0.1 eV lower (4% of a typical gap) at 10 of 195 charges, by up to 0.85 eV, though at none in a Mo or W dichalcogenide.", "definitions": "A defect counts as named while its guests stay near their sites and no other atom leaves its own by most of a bond. Other defects of the same atoms, such as swaps, weren't searched in full. Charge transition levels are thermodynamic, between the lowest shapes and spins found at each charge, and include the weakly screened energy of charging a sheet in vacuum. Of the band gaps, only the screened hybrid's and G₀W₀'s have that energy too, so a level just beyond another method's edge (a negative depth) can be inside a free sheet's gap. The screened hybrid's depths can be a few tenths of an eV too large, as its gap is mostly wider than G₀W₀'s and lacks spin–orbit coupling. A substrate or a dielectric would narrow the gap, and make donors and acceptors shallower. A carrier spreads over the cell if its mean weight on the outer half of the atoms is over 60% of that on all. A charge that is only such a carrier isn't counted, and a method that doesn't hold a charge has no value for its levels. A defect that is positive at mid-gap acts as a donor, and one that is negative as an acceptor, while a neutral one may still be a deep trap. There two charges are given where a level lies within 0.1 eV, and a neutral defect's spread carrier counts as given up. The screening length is 2π times the in-plane polarisability. One-electron levels are Kohn–Sham eigenvalues above that method's valence band, aligned by the far atoms with no charge correction. They're among the ten bands on either side of the last filled one, less those that spread over the cell. Without spin or spin–orbit coupling each holds two electrons. HSE06's solid reservoirs have r²SCAN+rVV10's cells, which are scaled to its own minimum unless they hold layers, chains or molecules. In a limit that is rich in one of the host's elements, the monolayer sets the other's, and no further compound is considered. A method in which the monolayer is unstable against its elements has no such limits. Heights count from the bent sheet, and nearest atoms are in Å from the defect's middle, with z along the normal. Moments are Hirshfeld's. A small v is a vacancy.", "notes": ["HSE06 suits metals poorly, so its formation energies that rest on metallic Pd are less sure, though the levels don't rest on that. In HSE06, r²SCAN+rVV10 and rev-vdW-DF2 that metal has a cohesion of about 3.0, 4.4 and 4.0 eV an atom.", "Pd_W–v_Se(-2) is counted, in r²SCAN+rVV10 and the runs that start from it, with another shape. There: One Pd lies 0.41 Å along the normal and 0.61 Å sideways from a site of W, with 4 Se at 2.38, 2.50 (×2) and 2.58 Å and 3 W at 2.76, 2.96 and 3.07 Å. From it, that site's other neighbours are 1 Se at 3.49 Å. A site of Se is empty, and around it W–W is 2.90 Å, against 3.30 Å in the perfect sheet. The two sites are 2.52 Å apart. Of the host's atoms, these have drawn together: W–W from 3.30 to 2.90 Å. The sheet bends by 0.2 Å across the cell.", "In HSE06 the level to the charge +2 lies well inside the valence band, and isn't listed.", "In the screened hybrid the charge -2 is stable over less than 0.15 eV, which is within the method's error."], "host_values": {"lattice_constants_Å": {"HSE06": [3.287], "r²SCAN+rVV10": [3.299], "rev-vdW-DF2": [3.304]}, "bonds_in_HSE06_Å": {"W–Se": [2.52]}, "band_gap_eV": {"HSE06": 2.08, "screened hybrid": 2.58, "r²SCAN+rVV10": 1.7, "rev-vdW-DF2": 1.6, "r²SCAN+rVV10 with spin–orbit coupling": 1.41, "G₀W₀ from r²SCAN, on HSE06's structure": 2.35}, "valence_band_from_the_vacuum_eV": {"HSE06": -5.47, "screened hybrid": -5.77, "r²SCAN+rVV10": -5.34, "rev-vdW-DF2": -5.31, "r²SCAN+rVV10 with spin–orbit coupling": -5.09}, "static_screening_length_in_r²SCAN+rVV10_Å": 44.1, "formation_energy_eV_per_formula_unit": {"HSE06": -1.94, "r²SCAN+rVV10": -1.62, "rev-vdW-DF2": -1.48}}, "formation_energy_when_neutral_eV": {"from fcc Pd, bcc W and solid Se (P3_121)": {"HSE06": 5.04, "r²SCAN+rVV10": 5.01, "rev-vdW-DF2": 4.76}, "on the two limits": "They are lower bounds, since a guest's own compounds with the host's elements may form first, which can raise them by several eV.", "W-rich, with Pd from fcc Pd": {"HSE06": 4.07, "r²SCAN+rVV10": 4.2, "rev-vdW-DF2": 4.02}, "Se-rich, with Pd from fcc Pd": {"HSE06": 3.1, "r²SCAN+rVV10": 3.39, "rev-vdW-DF2": 3.28}}, "energy_to_part_it_into_its_two_neutral_defects_eV": {"HSE06": 1.61, "r²SCAN+rVV10": 1.49, "rev-vdW-DF2": 1.42}, "charge_with_the_Fermi_level_at_mid_gap": {"HSE06": "0", "screened hybrid": "0", "r²SCAN+rVV10": "0", "rev-vdW-DF2": "0"}, "charges_stable_within_the_gap": {"HSE06": [1, 0, -1], "screened hybrid": [1, 0, -1, -2]}, "charge_transition_levels": [{"transition": "(+1/0)", "from_the_vacuum_eV": {"HSE06": -5.08, "screened hybrid": -5.08, "r²SCAN+rVV10": -5.1, "rev-vdW-DF2": -5.15, "r²SCAN+rVV10 with spin–orbit coupling": -5.07}, "above_the_valence_band_eV": {"HSE06": 0.39, "screened hybrid": 0.68, "r²SCAN+rVV10": 0.25, "rev-vdW-DF2": 0.16, "r²SCAN+rVV10 with spin–orbit coupling": 0.02}, "below_the_conduction_band_eV": {"HSE06": 1.68, "screened hybrid": 1.89, "r²SCAN+rVV10": 1.45, "rev-vdW-DF2": 1.44, "r²SCAN+rVV10 with spin–orbit coupling": 1.4}}, {"transition": "(0/-1)", "from_the_vacuum_eV": {"HSE06": -3.94, "screened hybrid": -4.02, "r²SCAN+rVV10": -4.03, "rev-vdW-DF2": -4.13, "r²SCAN+rVV10 with spin–orbit coupling": -4.01}, "above_the_valence_band_eV": {"HSE06": 1.54, "screened hybrid": 1.74, "r²SCAN+rVV10": 1.32, "rev-vdW-DF2": 1.18, "r²SCAN+rVV10 with spin–orbit coupling": 1.08}, "below_the_conduction_band_eV": {"HSE06": 0.54, "screened hybrid": 0.83, "r²SCAN+rVV10": 0.38, "rev-vdW-DF2": 0.42, "r²SCAN+rVV10 with spin–orbit coupling": 0.33}}, {"transition": "(-1/-2)", "caution": "Some of these results are doubtful; see the notes after them.", "from_the_vacuum_eV": {"HSE06": -3.25, "screened hybrid": -3.26, "r²SCAN+rVV10": -3.29, "rev-vdW-DF2": -3.36, "r²SCAN+rVV10 with spin–orbit coupling": -3.28}, "above_the_valence_band_eV": {"HSE06": 2.22, "screened hybrid": 2.5, "r²SCAN+rVV10": 2.05, "rev-vdW-DF2": 1.96, "r²SCAN+rVV10 with spin–orbit coupling": 1.81}, "below_the_conduction_band_eV": {"HSE06": -0.15, "screened hybrid": 0.07, "r²SCAN+rVV10": -0.35, "rev-vdW-DF2": -0.36, "r²SCAN+rVV10 with spin–orbit coupling": -0.39}, "notes_on_the_results": {"caution": ["At the charge -2, r²SCAN+rVV10 has another shape or spin than HSE06, and rev-vdW-DF2 starts from that."]}}], "agreement_of_the_methods": "HSE06, r²SCAN+rVV10 and rev-vdW-DF2 agree on the sign of the formation energy from the elements, and span 0.28 eV, or 6% of the largest. HSE06, screened hybrid, r²SCAN+rVV10 and rev-vdW-DF2 agree on its charge at mid-gap. From the vacuum, the 4 functionals' (+1/0) levels span 0.07 eV, or 3% of HSE06's gap. From the vacuum, the 4 functionals' (0/-1) levels span 0.19 eV, or 9% of HSE06's gap. From the vacuum, the 4 functionals' (-1/-2) levels span 0.11 eV, or 5% of HSE06's gap.", "states": [{"charge": 1, "method": "HSE06", "net_spin_μB": 1, "structure": "One Pd lies 0.12 Å along the normal and 0.48 Å sideways from a site of W, with 5 Se at 2.44 (×4) and 2.61 Å and 4 W at 2.96 (×2) and 3.42 (×2) Å. A site of Se is empty, and around it W–W is 3.19 Å, against 3.29 Å in the perfect sheet. The two sites are 2.52 Å apart.", "largest_moments_μB": ["W 0.23", "W 0.21", "W 0.17", "W 0.16"], "Bader_charges_e": ["Pd +0.04"], "one_electron_levels_in_the_gap_eV": {"HSE06": ["0.25: up, filled, 64% on W, 33% on Se", "1.16: up, empty, 50% on W, 38% on Se, 12% on Pd", "1.31: up, empty, 63% on W, 32% on Se, 5% on Pd", "1.58: up, empty, 63% on Se, 26% on Pd, 10% on W", "1.87: up, empty, 75% on W, 24% on Se", "0.04: down, filled, 70% on W, 29% on Se", "0.99: down, empty, 63% on W, 33% on Se", "1.22: down, empty, 47% on W, 40% on Se, 13% on Pd", "1.47: down, empty, 64% on W, 31% on Se, 5% on Pd", "1.65: down, empty, 64% on Se, 26% on Pd, 10% on W", "1.97: down, empty, 75% on W, 24% on Se"], "r²SCAN+rVV10 with spin–orbit coupling": ["0.07: filled", "0.41: empty", "0.59: empty", "0.65: empty", "0.72: empty", "0.84: empty", "0.90: empty", "0.95: empty", "1.25: empty", "1.30: empty", "1.40: empty"]}, "charge_correction_eV": 0.73, "nearest_atoms": ["Pd 0.00 -1.19 -0.17", "Se 0.00 1.03 -1.54", "Se -1.78 -1.73 -1.76", "Se 1.69 -1.62 1.54", "Se 1.78 -1.73 -1.75", "Se -1.69 -1.62 1.54", "W -1.59 2.23 -0.14", "W 1.60 2.23 -0.14", "W -1.73 -3.58 -0.05", "W 1.73 -3.58 -0.05", "Se -3.17 1.21 1.58", "Se 3.18 1.21 1.58", "Se -1.59 4.00 1.63", "Se 1.59 4.00 1.63", "W 3.38 -0.69 -0.08", "W -3.38 -0.69 -0.08", "Se 0.00 -4.52 -1.68", "Se 0.00 -4.46 1.60"]}, {"charge": 0, "method": "HSE06", "net_spin_μB": 0, "structure": "One Pd lies 0.11 Å along the normal and 0.57 Å sideways from a site of W, with 5 Se at 2.44 (×4) and 2.60 Å and 4 W at 2.89 (×2) and 3.46 (×2) Å. A site of Se is empty, and around it W–W is 3.32 Å, against 3.29 Å in the perfect sheet. The two sites are 2.52 Å apart.", "Bader_charges_e": ["Pd +0.05"], "one_electron_levels_in_the_gap_eV": {"HSE06": ["0.10: filled, 69% on W, 30% on Se", "0.47: filled, 64% on W, 33% on Se", "1.44: empty, 49% on W, 38% on Se, 13% on Pd", "1.55: empty, 61% on W, 35% on Se", "1.83: empty, 61% on Se, 25% on Pd, 14% on W", "2.02: empty, 73% on W, 25% on Se"], "r²SCAN+rVV10 with spin–orbit coupling": ["0.27 (×2): filled", "0.81 (×2): empty", "0.95 (×2): empty", "1.11 (×2): empty", "1.36 (×2): empty"]}, "nearest_atoms": ["Pd 0.00 -1.23 -0.17", "Se 0.00 1.03 -1.45", "Se 1.71 -1.56 1.53", "Se -1.70 -1.56 1.53", "Se 1.80 -1.68 -1.75", "Se -1.80 -1.68 -1.75", "W -1.66 2.20 -0.12", "W 1.66 2.20 -0.12", "W 1.75 -3.53 -0.05", "W -1.75 -3.53 -0.05", "Se -1.61 4.02 1.62", "Se 1.61 4.02 1.62", "Se 3.23 1.26 1.61", "Se -3.23 1.26 1.61", "W 3.41 -0.60 -0.08", "W -3.41 -0.60 -0.08", "Se 0.00 -4.45 -1.67", "Se 0.00 -4.40 1.59"], "next_states_found": [{"higher_by_eV": {"HSE06": 0.21}, "net_spin_μB": 2, "structure": "One Pd lies 0.08 Å along the normal and 0.48 Å sideways from a site of W, with 5 Se at 2.43 (×2), 2.45 (×2) and 2.70 Å and 4 W at 2.97 (×2) and 3.38 (×2) Å. A site of Se is empty, and around it W–W is 3.10 Å, against 3.29 Å in the perfect sheet. The two sites are 2.52 Å apart."}, {"higher_by_eV": {"HSE06": 0.36}, "net_spin_μB": 0, "structure": "One Pd lies 0.20 Å along the normal and 0.50 Å sideways from a site of W, with 4 Se at 2.42, 2.45, 2.49 and 2.57 Å and 4 W at 2.86, 2.95, 3.26 and 3.44 Å. From it, that site's other neighbours are 1 Se at 3.35 Å. A site of Se is empty, and around it W–W is 3.07 Å, against 3.29 Å in the perfect sheet. The two sites are 2.52 Å apart."}]}, {"charge": -1, "method": "HSE06", "net_spin_μB": 1, "structure": "One Pd lies 0.25 Å along the normal and 0.57 Å sideways from a site of W, with 4 Se at 2.41, 2.45, 2.56 and 2.65 Å and 4 W at 2.80, 2.98, 3.13 and 3.60 Å. From it, that site's other neighbours are 1 Se at 3.37 Å. A site of Se is empty, and around it W–W is 3.08 Å, against 3.29 Å in the perfect sheet. The two sites are 2.52 Å apart.", "largest_moments_μB": ["W 0.35", "W 0.31", "W -0.28", "Se 0.27", "W 0.14", "Pd 0.14"], "Bader_charges_e": ["Pd -0.06"], "one_electron_levels_in_the_gap_eV": {"HSE06": ["0.27: up, filled, 60% on W, 30% on Se, 10% on Pd", "0.41: up, filled, 69% on Se, 25% on W, 5% on Pd", "0.56: up, filled, 47% on W, 44% on Se, 9% on Pd", "1.53: up, empty, 56% on W, 37% on Se, 8% on Pd", "1.90: up, empty, 50% on W, 38% on Se, 12% on Pd", "0.27: down, filled, 55% on W, 39% on Se, 6% on Pd", "0.53: down, filled, 61% on Se, 31% on W, 8% on Pd", "1.48: down, empty, 49% on W, 42% on Se, 9% on Pd", "1.64: down, empty, 53% on W, 37% on Se, 11% on Pd", "1.91: down, empty, 52% on W, 37% on Se, 11% on Pd"], "r²SCAN+rVV10 with spin–orbit coupling": ["0.11: filled", "0.15: filled", "0.21: filled", "0.29: filled", "0.42: filled", "0.87: empty", "0.94: empty", "1.01: empty", "1.25 (×2): empty"]}, "charge_correction_eV": 0.76, "nearest_atoms": ["Pd 0.17 -0.72 0.18", "Se -1.68 -2.02 1.37", "Se -0.16 0.71 -1.73", "Se 1.51 -2.11 1.69", "Se 1.45 -2.17 -1.64", "W 1.37 1.79 -0.12", "W -1.70 1.76 -0.17", "Se -1.98 -2.24 -1.92", "W 3.11 -1.19 0.02", "Se -3.30 0.70 1.51", "Se 2.99 0.77 1.60", "Se -1.75 3.52 1.60", "Se 1.41 3.56 1.63", "W -3.46 -1.21 -0.17", "W -1.83 -4.05 -0.13", "W 1.48 -4.07 -0.03", "Se 3.09 0.72 -1.66"], "next_states_found": [{"higher_by_eV": {"HSE06": 0.02}, "net_spin_μB": 1, "structure": "One Pd lies 0.08 Å along the normal and 0.61 Å sideways from a site of W, with 5 Se at 2.42 (×2), 2.44 (×2) and 2.70 Å and 4 W at 2.88 (×2) and 3.45 (×2) Å. A site of Se is empty, and around it W–W is 3.23 Å, against 3.29 Å in the perfect sheet. The two sites are 2.52 Å apart."}, {"higher_by_eV": {"HSE06": 0.21}, "net_spin_μB": 3, "structure": "One Pd lies 0.10 Å along the normal and 0.51 Å sideways from a site of W, with 5 Se at 2.43 (×4) and 2.74 Å and 4 W at 2.96 (×2) and 3.42 (×2) Å. A site of Se is empty, and around it W–W is 3.03 Å, against 3.29 Å in the perfect sheet. The two sites are 2.52 Å apart."}]}, {"charge": -2, "method": "HSE06", "net_spin_μB": 0, "structure": "One Pd lies 0.33 Å along the normal and 0.58 Å sideways from a site of W, with 4 Se at 2.39, 2.45, 2.51 and 2.99 Å and 4 W at 2.80, 2.96, 3.14 and 3.50 Å. From it, that site's other neighbours are 1 Se at 3.28 Å. A site of Se is empty, and around it W–W is 3.01 Å, against 3.29 Å in the perfect sheet. The two sites are 2.52 Å apart.", "Bader_charges_e": ["Pd -0.05"], "one_electron_levels_in_the_gap_eV": {"HSE06": ["0.45: filled, 56% on W, 31% on Se, 13% on Pd", "0.71: filled, 64% on Se, 31% on W, 5% on Pd", "0.88: filled, 54% on Se, 40% on W, 6% on Pd", "1.77: empty, 53% on W, 37% on Se, 9% on Pd", "1.96: empty, 58% on W, 33% on Se, 10% on Pd"], "r²SCAN+rVV10 with spin–orbit coupling": ["0.12 (×2): filled", "0.39 (×2): filled", "0.61 (×2): filled", "1.22 (×2): empty", "1.32 (×2): empty"]}, "charge_correction_eV": 3.02, "nearest_atoms": ["Pd 0.09 -0.67 0.24", "Se -1.60 -2.10 1.44", "Se -0.07 0.67 -1.74", "Se 1.51 -2.15 1.59", "W -1.59 1.74 -0.17", "W 1.43 1.76 -0.14", "Se 1.61 -2.26 -1.79", "Se -1.84 -2.30 -1.87", "Se -3.19 0.66 1.51", "Se 3.04 0.70 1.56", "W 3.16 -1.26 -0.04", "Se -1.65 3.49 1.60", "Se 1.48 3.52 1.63", "W -3.34 -1.28 -0.13", "W 1.52 -4.14 -0.06", "W -1.71 -4.14 -0.10", "Se 3.15 0.68 -1.67"], "next_states_found": [{"higher_by_eV": {"HSE06": 0.01}, "net_spin_μB": 0, "structure": "One Pd lies 0.42 Å along the normal and 0.60 Å sideways from a site of W, with 4 Se at 2.37, 2.49 (×2) and 2.55 Å and 3 W at 2.77, 2.97 and 3.05 Å. From it, that site's other neighbours are 1 Se at 3.48 Å. A site of Se is empty, and around it W–W is 2.89 Å, against 3.29 Å in the perfect sheet. The two sites are 2.52 Å apart. Of the host's atoms, these have drawn together: W–W from 3.29 to 2.89 Å. The sheet bends by 0.2 Å across the cell."}, {"higher_by_eV": {"HSE06": 0.1}, "net_spin_μB": 2, "structure": "One Pd lies 0.26 Å along the normal and 0.61 Å sideways from a site of W, with 4 Se at 2.39, 2.45 and 2.61 (×2) Å and 4 W at 2.79, 2.93, 3.19 and 3.58 Å. From it, that site's other neighbours are 1 Se at 3.39 Å. A site of Se is empty, and around it W–W is 3.19 Å, against 3.29 Å in the perfect sheet. The two sites are 2.52 Å apart."}]}], "lowest_neutral_shapes_of_the_search": [{"method": "r²SCAN+rVV10, roughly, in the small cell", "above_the_lowest_eV": 0.0, "net_spin_μB": 0, "structure": "One Pd lies 0.12 Å along the normal and 0.57 Å sideways from a site of W, with 5 Se at 2.45 (×4) and 2.59 Å and 4 W at 2.88 (×2) and 3.48 (×2) Å. A site of Se is empty, and around it W–W is 3.31 Å, against 3.30 Å in the perfect sheet. The two sites are 2.53 Å apart."}, {"method": "r²SCAN+rVV10, roughly, in the small cell", "above_the_lowest_eV": 0.3, "net_spin_μB": 0, "structure": "One Pd lies 0.22 Å along the normal and 0.55 Å sideways from a site of W, with 4 Se at 2.44, 2.46 (×2) and 2.60 Å and 4 W at 2.82, 2.92, 3.28 and 3.46 Å. From it, that site's other neighbours are 1 Se at 3.38 Å. A site of Se is empty, and around it W–W is 3.11 Å, against 3.30 Å in the perfect sheet. The two sites are 2.52 Å apart."}, {"method": "r²SCAN+rVV10, roughly, in the small cell", "above_the_lowest_eV": 0.32, "net_spin_μB": 2, "structure": "One Pd lies 0.05 Å along the normal and 0.24 Å sideways from a site of W, with 5 Se at 2.44, 2.50 (×2) and 2.74 (×2) Å and 6 W at 3.10 (×2), 3.31 (×2) and 3.55 (×2) Å. A site of Se is empty, and around it W–W is 3.04 Å, against 3.30 Å in the perfect sheet. The two sites are 2.52 Å apart."}], "run_times": ["r²SCAN+rVV10 single point in our DFT code (48 atoms): 18 s on 4 vCPUs (AMD EPYC).", "r²SCAN+rVV10 rough relaxations of the search, up to eight in turn, in our DFT code, 21 runs (47 atoms): 46 to 1,952 s each on 4 vCPUs (AMD EPYC 9755).", "relaxations with a learned potential, and not DFT (47 atoms): 3 s on one shared H100.", "r²SCAN+rVV10 single point in our DFT code, 7 runs (107 to 108 atoms): 36 to 177 s each on 16 vCPUs (AMD EPYC, AMD EPYC 9755).", "r²SCAN+rVV10 relaxation in our DFT code, 17 runs (107 atoms): 92 to 381 s each on 16 vCPUs (AMD EPYC 9755, Intel Xeon 6975P-C, Intel Xeon Platinum 8375C).", "HSE06 single point in our DFT code (108 atoms): 14 s on one H200.", "HSE06 relaxation in our DFT code, 17 runs (107 atoms): 13 to 60 s each on one H100.", "HSE06 search for a lower electronic state in our DFT code, 7 runs (107 atoms): 48 to 117 s each on one H100.", "r²SCAN+rVV10 search for a lower electronic state in our DFT code, 7 runs (107 atoms): 511 to 911 s each on 16 vCPUs (AMD EPYC 9755, Intel Xeon 6975P-C).", "screened hybrid single point in our DFT code (108 atoms): 24 s on one H100.", "screened hybrid single point with a search for a lower electronic state in our DFT code, 5 runs (107 atoms): 51 to 161 s each on one H100.", "rev-vdW-DF2 single point in our DFT code (108 atoms): 27 s on 16 vCPUs (AMD EPYC).", "rev-vdW-DF2 relaxation with a search for a lower electronic state in our DFT code, 5 runs (107 atoms): 98 to 378 s each on 16 vCPUs (AMD EPYC 9755).", "r²SCAN+rVV10 spin–orbit single point in our DFT code (108 atoms): 14 s on one H100.", "r²SCAN+rVV10 spin–orbit single point with a search for a lower electronic state in our DFT code, 5 runs (107 atoms): 21 to 54 s each on one H100."]}